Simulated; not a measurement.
{"formula": "SrNi6Cu6", "space_group": "Immm", "property": "relaxed structure and formation energy", "method": {"name": "r²SCAN", "program": "dft", "known_error": "On alloys and other crystals with few anions or none in our tests, it missed measured formation enthalpies by 0.05 eV per atom and volumes by 1.5% on average. Its competing phases and elements may have used any of our builds. Put on one zero, their energies agreed within 0.13 meV per atom in nine of ten, but about one magnetic run in fifty ended in another state."}, "notes": ["A learned potential took the relaxation's first steps, and DFT finished it. No distortion of lower symmetry was looked for, except any that an order of spins or orbitals brings, so the crystal may be unstable against one.", "The hull is built from a list of measured and predicted phases of these elements, in the same method. Most of those were relaxed by a learned potential and then loosely by DFT, which in a few left the potential's cell as it was.", "In our tests the cohesive energies of 22 transition metals missed by 0.4 eV per atom on average, and a compound carries its elements' errors in proportion.", "The states at the Fermi level are averaged over about 0.1 eV.", "A label such as Ni1 counts that element's sites, in the structure's order.", "The formation energy is relative to fcc Sr (ferromagnetic in r²SCAN, unlike the real metal; the moments lower that metal by about 8 meV per Sr atom), ferromagnetic fcc Ni and fcc Cu.", "Our list of phases has no other structure of this formula, so none was compared."], "values": {"formation_energy_eV_per_atom": 0.04, "energy_above_hull_meV_per_atom": 71, "cohesive_energy_eV_per_atom": 4.04, "band_gap_eV": 0.0, "states_at_fermi_level_per_eV_per_atom": 0.62, "unenhanced_sommerfeld_coefficient_mJ_per_K2_per_mol_of_atoms": 1.47, "density_g_per_cm3": 8.3, "volume_Å3_per_atom": 12.64, "magnetic_order": "none", "dimensions_of_bonding": 3, "is_polar": false, "nearest_neighbours_Å": {"Ni–Ni": 2.35, "Cu–Cu": 2.39, "Ni–Cu": 2.41, "Sr–Cu": 2.97}, "neighbours": {"Sr": "8 Cu (4 at 2.97 and 4 at 3.04 Å) and 12 Ni (4 at 3.09 and 8 at 3.18 Å)", "Ni1": "4 Ni at 2.39 Å, 6 Cu (2 at 2.50, 2 at 2.54 and 2 at 2.78 Å) and 2 Sr at 3.09 Å [distorted icosahedron]", "Ni2": "4 Ni (2 at 2.35 and 2 at 2.39 Å), 6 Cu (2 at 2.41, 2 at 2.54 and 2 at 2.56 Å) and 2 Sr at 3.18 Å [icosahedron]", "Cu1": "7 Cu (1 at 2.39, 2 at 2.57 and 4 at 2.91 Å), 6 Ni (2 at 2.50 and 4 at 2.56 Å) and 1 Sr at 2.97 Å", "Cu2": "6 Ni (4 at 2.41 and 2 at 2.78 Å), 4 Cu (2 at 2.56 and 2 at 2.57 Å) and 2 Sr at 3.04 Å [distorted icosahedron]", "Cu3": "7 Cu (1 at 2.46, 2 at 2.56 and 4 at 2.91 Å), 6 Ni at 2.54 Å and 1 Sr at 2.97 Å"}, "lowest_mixture_of_other_formulas": [{"formula": "SrNiCu12", "space_group": "Fm-3c", "share_of_atoms": 0.538, "formation_energy_eV_per_atom": -0.049, "structure_is_by_analogy": true}, {"formula": "Ni", "share_of_atoms": 0.365}, {"formula": "Sr2Ni3", "space_group": "P-3m1", "share_of_atoms": 0.096, "formation_energy_eV_per_atom": -0.048, "structure_is_from": "OQMD"}], "energy_above_that_mixture_meV_per_atom": 71}, "structure": {"cell": {"a": 4.705, "b": 8.327, "c": 8.389}, "sites": [["Sr", "2a", 0, 0, 0], ["Ni", "4j", 0.5, 0, 0.2388], ["Ni", "8k", 0.25, 0.25, 0.25], ["Cu", "4g", 0, 0.3564, 0], ["Cu", "4h", 0, 0.269, 0.5], ["Cu", "4i", 0, 0, 0.3535]], "relaxed_in": "r²SCAN", "before_relaxation": {"source": "a calculated one from the Alexandria database", "space_group": "Immm", "cell": {"a": 4.776, "b": 8.421, "c": 8.473}, "sites": [["Sr", "2a", 0, 0, 0], ["Ni", "4j", 0.5, 0, 0.2372], ["Ni", "8k", 0.25, 0.25, 0.25], ["Cu", "4g", 0, 0.3561, 0], ["Cu", "4h", 0, 0.2719, 0.5], ["Cu", "4i", 0, 0, 0.3529]]}}, "notes_on_the_results": {"notes": ["No lower state came from starting with parallel or opposed spins. The first, coarse run had moments, which died in the relaxation."]}, "run_times": {"relaxation_and_ground_state": ["The learned potential PET-OMat, first guess at the structure, which DFT may not use (13 atoms): 9 s on 4 vCPUs (AMD EPYC).", "r²SCAN single point, 6 runs (13 atoms): from 18 s (180 k-points, light settings) to 67 s (180 k-points, spin-polarised, light settings) on 4 vCPUs (Intel Xeon), summing to 4.9 min.", "r²SCAN single point, 5 runs: from 17 s (13 atoms, 540 k-points) to 55 s (13 atoms, 180 k-points, spin-polarised, light settings) on 16 vCPUs (Intel Xeon), summing to 3.4 min.", "r²SCAN relaxation, 3 runs (13 atoms): from 22 s (540 k-points, 4 steps) to 43 s (256 k-points, spin-polarised, 5 steps) on 16 vCPUs (Intel Xeon), summing to 1.8 min.", "r²SCAN single point with band energies (13 atoms, 320 k-points, bands at 224 k-points): 19 s on 16 vCPUs (Intel Xeon).", "Together these used 1.8 vCPU-hours."]}}